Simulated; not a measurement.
{"formula": "CuCr(NH3)4O4", "space_group": "C2/c", "property": "relaxed structure and formation energy", "method": {"name": "r²SCAN+U+rVV10 (U = 3 eV on Cu and 1 eV on Cr)", "program": "dft", "known_error": "On molecular and organic crystals with hydrogen in our tests, none with a Hubbard U, it put 14 formation energies 0.1 eV per atom below their measured enthalpies, and made volumes 5% too small, on average. Its competing phases and elements may have used any of our builds. Put on one zero, their energies agreed within 0.13 meV per atom in nine of ten, but about one magnetic run in fifty ended in another state."}, "notes": ["The hull is built from a list of measured and predicted phases of these elements, in the same method. Most of those were relaxed by a learned potential and then loosely by DFT, which in a few left the potential's cell as it was.", "The energies of the metals with a U, and of O₂, F₂ and Cl₂, each have a shift that is fitted to measured formation enthalpies.", "The formation energy leaves out zero-point energy, which matters with so much hydrogen, and in our tests those of compounds rich in N–H bonds lay 0.06 to 0.19 eV per atom below their measured enthalpies.", "A label such as O1 counts that element's sites, in the structure's order.", "Our list of phases has no other structure of this formula, so none was compared.", "Its gap is called direct or indirect in the zone of the magnetic cell, which is twice as large as the crystal's primitive cell and folds its bands.", "In our tests on ten oxides and oxychlorides of divalent Cu, the gap in r²SCAN with a U missed measured ones by 0.4 eV on average, and was from 1.0 too narrow to 0.4 too wide.", "r²SCAN+U+rVV10 can choose the wrong magnetic order, or give one to a crystal that really has none."], "caution": "Some of these results are doubtful; see the notes after them.", "values": {"formation_energy_eV_per_atom": -0.711, "energy_above_hull_meV_per_atom": 97, "band_gap_eV": 2.24, "gap_is_direct": false, "least_direct_gap_eV": 2.28, "density_g_per_cm3": 2.26, "volume_Å3_per_atom": 8.25, "magnetic_order": "antiferromagnetic", "kind_of_order_is_decided_in_this_method": true, "net_moment_μB_per_formula_unit": 0.0, "dimensions_of_bonding": 1, "is_polar": false, "nearest_neighbours_Å": {"N–H": 1.02, "Cr–O": 1.64, "Cu–N": 2.01}, "neighbours": {"Cu": "4 N (2 at 2.01 and 2 at 2.02 Å) and 2 O at 2.49 Å [CuN₄O₂ octahedron, uneven bonds, angles 85 to 94°]", "Cr": "4 O (2 at 1.64 and 2 at 1.65 Å) [CrO₄ tetrahedron]", "O1": "1 Cr at 1.64 Å and 1 Cu at 2.49 Å (Cr–O–Cu 137°)", "O2": "1 Cr at 1.65 Å", "N1 and N2": "3 H at 1.02 to 1.03 Å and 1 Cu at 2.01 to 2.02 Å", "H1, H2, H3 and H5": "1 N at 1.02 to 1.03 Å, facing 1 O at 1.91 to 2.00 Å (N–H···O 159 to 178°)", "H4": "1 N at 1.02 Å, facing 1 O at 2.34 Å (N–H···O 149°)", "H6": "1 N at 1.02 Å, facing 1 O at 2.02 Å (N–H···O 157°)"}, "shortest_distances_of_other_pairs_Å": {"Cu–Cr": 3.86}, "lowest_mixture_of_other_formulas": [{"formula": "Cr(OH)3", "space_group": "R-3", "share_of_atoms": 0.318, "formation_energy_eV_per_atom": -1.58, "structure_is_by_analogy": true}, {"formula": "NH3·H2O", "space_group": "Pbca", "share_of_atoms": 0.318, "formation_energy_eV_per_atom": -0.682}, {"formula": "NH3", "space_group": "P2_13", "share_of_atoms": 0.242, "formation_energy_eV_per_atom": -0.365, "structure_is_from": "the Materials Project"}, {"formula": "N2", "share_of_atoms": 0.076}, {"formula": "Cu", "share_of_atoms": 0.045}], "energy_above_that_mixture_meV_per_atom": 97}, "structure": {"cell": {"a": 10.22, "b": 10.219, "c": 7.386, "beta": 109.67}, "sites": [["Cu", "4e", 0, 0.1903, 0.25], ["Cr", "4e", 0, 0.7006, 0.25], ["O", "8f", 0.049, 0.2067, 0.6026], ["O", "8f", 0.1303, 0.3922, 0.8775], ["N", "8f", 0.1437, 0.329, 0.2709], ["N", "8f", 0.1439, 0.0499, 0.2729], ["H", "8f", 0.1007, 0.0331, 0.6985], ["H", "8f", 0.1247, 0.4158, 0.3263], ["H", "8f", 0.1403, 0.3494, 0.1332], ["H", "8f", 0.1943, 0.0185, 0.4096], ["H", "8f", 0.2199, 0.0808, 0.2207], ["H", "8f", 0.2443, 0.303, 0.3433]], "relaxed_in": "r²SCAN+U+rVV10 (U = 3 eV on Cu and 1 eV on Cr)", "before_relaxation": {"source": "a calculated one from the Open Quantum Materials Database", "space_group": "C2/c", "cell": {"a": 10.081, "b": 10.075, "c": 7.275, "beta": 107.83}, "sites": [["Cu", "4e", 0, 0.1935, 0.25], ["Cr", "4e", 0, 0.7017, 0.25], ["O", "8f", 0.0548, 0.2031, 0.6016], ["O", "8f", 0.1303, 0.3934, 0.881], ["N", "8f", 0.1431, 0.333, 0.2678], ["N", "8f", 0.1437, 0.0523, 0.2706], ["H", "8f", 0.1019, 0.0339, 0.6988], ["H", "8f", 0.1241, 0.4212, 0.3271], ["H", "8f", 0.1403, 0.3554, 0.1274], ["H", "8f", 0.1916, 0.0239, 0.4104], ["H", "8f", 0.2226, 0.0827, 0.2163], ["H", "8f", 0.2445, 0.3052, 0.3373]]}}, "notes_on_the_results": {"notes": ["DFT reaches this structure both by itself and after a learned potential has taken the relaxation's first steps. No distortion of lower symmetry was looked for, except any that an order of spins or orbitals brings, so the crystal may be unstable against one.", "Through its 2 O and 4 N, Cu shares corners with 2 Cr. Through its 4 O, Cr shares corners with 2 Cu.", "The strongest bonds, judged by their lengths, form chains, and the shortest contact between those is O–H at 1.92 Å. Between atoms other than H it is O–N at 2.93 Å.", "The formation energy is relative to Cu's fitted energy, Cr's fitted energy, O₂'s fitted energy, N₂ molecules and H₂ molecules.", "The lowest calculated mixture of competing phases rests on the fitted energy of Cu, with which that metal's compounds are usually off by 0.1 eV for each of its atoms, and seldom by over 0.3. Alloys and other metal-rich compounds of Cu are left out in r²SCAN+U+rVV10, and one of them might lower the mixture.", "Occupations of the d shells' natural orbitals, out of 1 for each spin, with U = 1 eV on Cr and 3 eV on Cu: Cu, majority 1.00 × 3, 0.99, 0.98 and minority 1.00 × 3, 0.98, 0.39; Cr, 0.45, 0.44 × 2, 0.43, 0.42 in both spins.", "The electrons with a U may settle in several states, and this is the lowest that a search found in this cell."]}, "run_times": {"relaxation_and_ground_state": ["The learned potential PET-OMat, first guess at the structure, which DFT may not use (44 atoms): 19 s on 4 vCPUs (Intel Xeon).", "r²SCAN+U+rVV10 single point, 20 runs (spin-polarised): from 7 s (44 atoms, 24 k-points, light settings) to 29 s (88 atoms, 12 k-points, light settings) on 16 vCPUs (Intel Xeon), summing to 5.9 min.", "r²SCAN+U+rVV10 single point (44 atoms, 18 k-points, light settings): 18 s on 4 vCPUs (Intel Xeon).", "r²SCAN+U+rVV10 search for the lowest filling of the orbitals, 2 runs (spin-polarised, light settings): 15 s (44 atoms, 9 k-points) and 31 s (88 atoms, 4 k-points) on 16 vCPUs (Intel Xeon).", "r²SCAN+U+rVV10 search for the lowest filling of the orbitals (44 atoms, 9 k-points, spin-polarised, light settings): 37 s on 4 vCPUs (Intel Xeon).", "r²SCAN+U+rVV10 relaxation, 5 runs (spin-polarised): from 32 s (44 atoms, 24 k-points, 10 steps) to 74 s (88 atoms, 60 k-points, 2 steps) on 16 vCPUs (Intel Xeon), summing to 4.1 min.", "r²SCAN+U+rVV10 single point with band energies, 2 runs (88 atoms, 60 k-points, spin-polarised): 1.7 min (bands at 31 k-points) and 2.4 min (bands at 52 k-points) on 16 vCPUs (Intel Xeon).", "Together these used 4.0 vCPU-hours."]}}